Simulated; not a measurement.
{"formula": "Nb3SeCl7", "space_group": "P3m1", "property": "electric field gradients and quadrupole couplings", "method": {"name": "r²SCAN+rVV10", "program": "dft", "known_error": "In our tests on 74 crystals, 83 quadrupole couplings of various elements lay typically 10% from the measured ones, and within 25% four times in five, though small ones can be far off."}, "notes": ["The gradients are for atoms at rest. Vzz is the tensor's principal value of largest size. A coupling is the size of eQVzz/h, for the isotope's tabulated quadrupole moment Q (Stone, IAEA, INDC(NDS)-0833, 2021). A site's number counts its element's sites in the structure's order."], "caution": "The crystal's structure or ground state is in some doubt; see the notes after the results.", "values": {"sites": {"Nb": {"Vzz_1e21_V_per_m2": -8.94, "asymmetry": 0.08, "isotope": "93Nb", "quadrupole_coupling_size_MHz": 69.2, "highest_NQR_line_MHz": 11.5}, "Se": {"Vzz_1e21_V_per_m2": -1.5, "asymmetry": 0.0}, "Cl1": {"Vzz_1e21_V_per_m2": -3.43, "asymmetry": 0.0, "Vzz_axis": "along c", "isotope": "35Cl", "quadrupole_coupling_size_MHz": 6.77, "highest_NQR_line_MHz": 3.38}, "Cl2": {"Vzz_1e21_V_per_m2": 8.09, "asymmetry": 0.77, "Vzz_axis": "at right angles to c", "isotope": "35Cl", "quadrupole_coupling_size_MHz": 16.0, "highest_NQR_line_MHz": 8.73}, "Cl3": {"Vzz_1e21_V_per_m2": -5.17, "asymmetry": 0.25, "Vzz_axis": "at 89° to its shortest bond (to Nb)", "isotope": "35Cl", "quadrupole_coupling_size_MHz": 10.2, "highest_NQR_line_MHz": 5.16}}}, "structure": {"cell": {"a": 6.828, "c": 6.239}, "sites": [["Nb", "3d", 0.1394, 0.8606, 0], ["Se", "1a", 0, 0, 0.3031], ["Cl", "1b", "1/3", "2/3", 0.7809], ["Cl", "3d", 0.5002, 0.4998, 0.2138], ["Cl", "3d", 0.8317, 0.1683, 0.7497]], "relaxed_in": "r²SCAN+rVV10", "starting_structure": "a calculated one, made by putting other elements into a structure from the Materials Project or the Crystallography Open Database and relaxing it with the learned potential PET-OMat"}, "ground_state": {"method": "r²SCAN+rVV10", "program": "dft", "energy_above_hull_meV_per_atom": 0, "magnetic_order": "none"}, "notes_on_the_results": {"notes": ["By Löwdin's projections, Cl1's p orbital along the axis of Vzz holds 1.85 electrons, and the two across it 1.78 each on average; Cl2's p orbital along the axis of Vzz holds 1.70 electrons, and the two across it 1.84 each on average; Cl3's p orbital along the axis of Vzz holds 1.80 electrons, and the two across it 1.72 each on average. These counts move charge from anions to cations, so they compare only between sites with like neighbours, and to about 0.03 electron. In our tests an imbalance of under 0.2 electron followed the gradient poorly.", "The remaining notes are on the crystal's structure and ground state.", "At its size, the gap in r²SCAN+rVV10 is typically 20 to 40% too narrow, by our tests, and can be under half the real one."]}, "run_times": {"this_property": ["r²SCAN+rVV10 single point with electric field gradients (11 atoms, 180 k-points): 22 s on 4 vCPUs (Intel Xeon).", "r²SCAN+rVV10 single point (11 atoms, 180 k-points): 27 s on 4 vCPUs (Intel Xeon).", "Together these used 3.3 vCPU-minutes."]}}